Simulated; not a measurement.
{"formula": "MgZn7O8", "space_group": "P3m1", "property": "point defect", "of": {"defect": "N on O's site", "site": ["O", "1b", "1/3", "2/3", 0.8799]}, "method": {"name": "HSE06 supercell at one k-point, with the atoms held where r²SCAN left them after a search in PBEsol, and corrected for its size", "program": "VASP 6.6.1, with our DFT code for the band gap and the permittivities, and pydefect 0.10.1 for the correction", "known_error": "Only two deep acceptors' levels were checked, which were 0.06 and 0.13 eV deeper than measured."}, "notes": ["Each charge's spin was chosen in PBEsol, at a k-point that splits degenerate levels, so a higher one may be the true one. Only the nearest neighbours are listed, so longer bonds may be left out.", "The remaining notes are on the crystal's structure and ground state.", "The gap of an oxide of Zn, Cd, In or tetravalent Sn in r²SCAN is often half the real one."], "caution": "Some of these results are doubtful; see the notes after them.", "structure": {"cell": {"a": 6.478, "c": 5.199}, "sites": [["Mg", "1a", 0, 0, 0], ["Zn", "1b", "1/3", "2/3", 0.4987], ["Zn", "3d", 0.5007, 0.4993, 0.998], ["Zn", "3d", 0.8332, 0.1668, 0.5005], ["O", "1a", 0, 0, 0.3792], ["O", "1b", "1/3", "2/3", 0.8799], ["O", "3d", 0.5001, 0.4999, 0.3796], ["O", "3d", 0.8342, 0.1658, 0.8809]], "relaxed_in": "r²SCAN", "starting_structure": "a calculated one from the Materials Project"}, "values": {"host_band_gap_eV": 2.82, "stable_charges": [1, 0, -1], "transition_levels": [{"charges": "+1/0", "above_valence_band_eV": 0.23, "below_conduction_band_eV": 2.59}, {"charges": "0/-1", "above_valence_band_eV": 1.51, "below_conduction_band_eV": 1.3}]}, "ground_state": {"method": "r²SCAN", "program": "our DFT code", "energy_above_hull_meV_per_atom": 12, "magnetic_order": "none"}, "notes_on_the_results": {"notes": ["Charges from +1 to −1 were calculated, in a supercell of 96 atoms whose images lie 10.4 Å apart. There, at one mean-value k-point, away from Γ, VASP relaxed nine defect structures with PBEsol, and then, with r²SCAN, the best at each charge that the defect held. A relaxation stops, often at its first step in the second functional, once it is predicted to gain under 4 meV more in the first or 8 meV in the second, and that gain is counted. One that runs out of steps may have up to 50 meV left. The size correction (after Kumagai and Oba) uses a static permittivity of 8.2 to 9.1 by axis. Of three sites it is on the one that is lowest at a charge of −1, by 0.33 and 0.38 eV in PBEsol. Its other charges were started only there, and on another site its levels may differ. Of the four sites that O has, only three were calculated.", "VASP then ran HSE06 on four of the defect's structures and on the perfect cell, with the atoms held. Those are the states that were stable in r²SCAN or might become so, and the hybrid hasn't tested any other charge. The valence-band top is the perfect cell's highest level, moved by r²SCAN's step from its k-point to the true top, and the gap of 2.8 eV is HSE06's by our DFT code.", "As the Fermi level rises through the gap, the defect's charge goes from +1 to 0, then −1. (+1/0) lies 0.23 eV above the valence-band top and 2.59 eV below the conduction-band bottom. (0/−1) lies 1.51 eV above the valence-band top and 1.30 eV below the conduction-band bottom.", "Counting from the valence-band top, the study from r²SCAN's energies, in the same gap, has (+1/0) at 0.84 eV; (0/−1) at 1.72 eV. Not all of that study's levels are settled.", "At a charge of −1, it has 4 Zn at 1.91 Å, where O had 4 Zn at 1.98 Å. At a charge of 0, with one unpaired electron and 56% of the atoms' spin on one N, it has 4 Zn at 1.94 to 1.98 Å, where O had 4 Zn at 1.98 Å. At a charge of +1, with two unpaired electrons and 45% of the atoms' spin on one N, it has 4 Zn at 1.95 to 1.99 Å, where O had 4 Zn at 1.98 Å.", "At a charge of +1, HSE06 leaves a force of 0.9 eV/Å, net of any in the perfect cell, on an atom, so that state might gain up to some tenths of an eV by relaxing.", "HSE06 often makes so wide a gap too narrow, by a few tenths of an eV or, in the widest, by over 2 eV, so levels may lie further from one edge or both than is given, and one just inside the true gap may be missed."]}, "run_times": {"this_property": ["Our DFT code, r²SCAN single point (16 atoms, 60 k-points): 10 s on 4 vCPUs (Intel Xeon 6975P-C).", "Our DFT code, HSE06 single point (16 atoms, 60 k-points): 25 s on 16 vCPUs (AMD EPYC).", "Our DFT code, r²SCAN single point with band energies (16 atoms, 150 k-points, bands at 4 k-points): 10 s on 4 vCPUs (AMD EPYC).", "Our DFT code, r²SCAN DFPT Γ-point phonons, permittivity and Born charges with their ground state (16 atoms, 150 k-points, further k-points of its own for the field's response): 1.8 min on 16 vCPUs (Intel Xeon).", "pydefect, finite-size charge corrections, 16 runs: 2 to 5 s each on 4 vCPUs, summing to 48 s.", "Its runs, timed or not, include those on the perfect crystal, and the semilocal search for the defect's structures."]}}